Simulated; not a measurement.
{"series": "Loss of a proton from Fe(III) with 2 × L, at a net charge of +3", "what_changes": "the ligand L", "about": "These values are gathered from the members' own records, and the series may have further members that aren't given here. A pair of members is compared in the methods that have both. The methods disagree on it if two put it in opposite orders, each by more than any stated margin, and it's otherwise too close to tell if one is within that margin. Signs are counted likewise. A percentage is null where the mean size is within the margin. Agreement between methods doesn't show that they're right.", "quantities": [{"quantity": "pKa, with 12 outer waters", "methods_and_checks": ["Single points in def2-TZVPD and SMD water, with any CCSD(T) in a local approximation (DLPNO) and near its basis limit, on B3LYP-D4's structures and vibrations of the lowest forms that a learned potential proposed, at 25 °C. Any CCSD(T) has ωB97M-V's outer waters. All methods share their arrangements, which scatter by about 6 kJ/mol a solute, so small differences between members may be chance. Against 183 pKa values of complexes and oxoacids that were measured, or follow from measured constants, ωB97M-V's values with 12 outer waters were 1.6 powers of ten off on average (26% of their mean size), with a mean error of −0.3. The other methods' average misses were: PBE0-D3(BJ) 2.2, r²SCAN-D4 2.6, CCSD(T) 2.1 (on 81). Between like-charged cases that differ only in the ion or the ligand, the 1548 changes were off by 55% of their measured mean size, and 90% of the 1221 of a power of ten or more had the right sign. Within one oxidation state, the 563 changes were off by 80% of their measured mean size, and 85% of the 362 of a power of ten or more had the right sign. The check of ωB97M-V, whose marks were 2 powers of ten, 50% and 85%, was missed. "], "members": [{"member": "1,2,4-triazole", "note": "[Fe(C₂H₃N₃)₂(H₂O)₄]³⁺ ⇌ [Fe(C₂H₃N₃)₂(OH)(H₂O)₃]²⁺ + H⁺.", "ωB97M-V": -1.5, "PBE0-D3(BJ)": -1.4, "r²SCAN-D4": -2.6}, {"member": "ammonia", "note": "[Fe(NH₃)₂(H₂O)₄]³⁺ ⇌ [Fe(NH₃)₂(OH)(H₂O)₃]²⁺ + H⁺.", "ωB97M-V": 3.4, "PBE0-D3(BJ)": 3.3, "r²SCAN-D4": 2.3}, {"member": "imidazole", "note": "[Fe(C₃H₄N₂)₂(H₂O)₄]³⁺ ⇌ [Fe(C₃H₄N₂)₂(OH)(H₂O)₃]²⁺ + H⁺.", "ωB97M-V": 3.3, "PBE0-D3(BJ)": 2.4, "r²SCAN-D4": 1.4}, {"member": "pyrazole", "note": "[Fe(C₃H₄N₂)₂(H₂O)₄]³⁺ ⇌ [Fe(C₃H₄N₂)₂(OH)(H₂O)₃]²⁺ + H⁺.", "ωB97M-V": 0.8, "PBE0-D3(BJ)": 0.8, "r²SCAN-D4": -0.1}], "agreement": {"margin": 0.5, "all methods": {"on_each_member's_sign": {"agree": 3, "disagree": 0, "too_close_to_tell": 1}, "on_each_pair's_order": {"agree": 5, "disagree": 0, "too_close_to_tell": 1}}, "PBE0-D3(BJ) against ωB97M-V": {"on_each_member's_sign": {"agree": 4, "disagree": 0}, "on_each_pair's_order": {"agree": 5, "disagree": 0, "too_close_to_tell": 1}, "mean_difference": -0.225, "mean_absolute_difference_as_percent_of_the_mean_size": 12.2, "mean_absolute_difference_in_changes_between_members_as_percent_of_their_mean_size": 18.0}, "r²SCAN-D4 against ωB97M-V": {"on_each_member's_sign": {"agree": 3, "disagree": 0, "too_close_to_tell": 1}, "on_each_pair's_order": {"agree": 5, "disagree": 0, "too_close_to_tell": 1}, "mean_difference": -1.25, "mean_absolute_difference_as_percent_of_the_mean_size": 55.6, "mean_absolute_difference_in_changes_between_members_as_percent_of_their_mean_size": 17.4}}}, {"quantity": "pKa, with no outer waters", "methods_and_checks": ["Single points in def2-TZVPD and SMD water, with any CCSD(T) in a local approximation (DLPNO) and near its basis limit, on B3LYP-D4's structures and vibrations of the lowest forms that a learned potential proposed, at 25 °C. Each species' form was chosen by ωB97M-V, allowing for outer waters, and so needn't be its lowest without them, or in another method. Against 184 pKa values of complexes and oxoacids that were measured, or follow from measured constants, ωB97M-V's values with no outer waters were 3.7 powers of ten off on average (61% of their mean size), with a mean error of −1.6. The other methods' average misses were: PBE0-D3(BJ) 3.7, r²SCAN-D4 3.6, LC-ωPBE-D3(BJ) 3.8, CCSD(T) 4.3 (on 98). Between like-charged cases that differ only in the ion or the ligand, the 1583 changes were off by 91% of their measured mean size, and 87% of the 1256 of a power of ten or more had the right sign. Within one oxidation state, the 564 changes were off by 118% of their measured mean size, and 85% of the 363 of a power of ten or more had the right sign. The check of ωB97M-V, whose marks were 2 powers of ten, 50% and 85%, was missed. "], "members": [{"member": "1,2,4-triazole", "note": "[Fe(C₂H₃N₃)₂(H₂O)₄]³⁺ ⇌ [Fe(C₂H₃N₃)₂(OH)(H₂O)₃]²⁺ + H⁺.", "ωB97M-V": -8.7, "PBE0-D3(BJ)": -5.7, "r²SCAN-D4": -7.9, "LC-ωPBE-D3(BJ)": -6.1}, {"member": "ammonia", "note": "[Fe(NH₃)₂(H₂O)₄]³⁺ ⇌ [Fe(NH₃)₂(OH)(H₂O)₃]²⁺ + H⁺.", "ωB97M-V": -6.8, "PBE0-D3(BJ)": -4.4, "r²SCAN-D4": -6.8, "LC-ωPBE-D3(BJ)": -4.4}, {"member": "imidazole", "note": "[Fe(C₃H₄N₂)₂(H₂O)₄]³⁺ ⇌ [Fe(C₃H₄N₂)₂(OH)(H₂O)₃]²⁺ + H⁺.", "ωB97M-V": -5.2, "PBE0-D3(BJ)": -2.5, "r²SCAN-D4": -4.7, "LC-ωPBE-D3(BJ)": -2.8}, {"member": "pyrazole", "note": "[Fe(C₃H₄N₂)₂(H₂O)₄]³⁺ ⇌ [Fe(C₃H₄N₂)₂(OH)(H₂O)₃]²⁺ + H⁺.", "ωB97M-V": -7.2, "PBE0-D3(BJ)": -4.2, "r²SCAN-D4": -5.9, "LC-ωPBE-D3(BJ)": -4.8}], "agreement": {"margin": 0.5, "all methods": {"on_each_member's_sign": {"agree": 4, "disagree": 0}, "on_each_pair's_order": {"agree": 5, "disagree": 0, "too_close_to_tell": 1}}, "PBE0-D3(BJ) against ωB97M-V": {"on_each_member's_sign": {"agree": 4, "disagree": 0}, "on_each_pair's_order": {"agree": 5, "disagree": 0, "too_close_to_tell": 1}, "mean_difference": 2.77, "mean_absolute_difference_as_percent_of_the_mean_size": 39.8, "mean_absolute_difference_in_changes_between_members_as_percent_of_their_mean_size": 19.3}, "r²SCAN-D4 against ωB97M-V": {"on_each_member's_sign": {"agree": 4, "disagree": 0}, "on_each_pair's_order": {"agree": 5, "disagree": 0, "too_close_to_tell": 1}, "mean_difference": 0.65, "mean_absolute_difference_as_percent_of_the_mean_size": 9.3, "mean_absolute_difference_in_changes_between_members_as_percent_of_their_mean_size": 38.5}, "LC-ωPBE-D3(BJ) against ωB97M-V": {"on_each_member's_sign": {"agree": 4, "disagree": 0}, "on_each_pair's_order": {"agree": 5, "disagree": 0, "too_close_to_tell": 1}, "mean_difference": 2.45, "mean_absolute_difference_as_percent_of_the_mean_size": 35.1, "mean_absolute_difference_in_changes_between_members_as_percent_of_their_mean_size": 5.5}}}]}